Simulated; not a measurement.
{"formula": "HfNiRu2B", "space_group": "P4/mmm", "property": "magnetocrystalline anisotropy and orbital moments", "method": {"name": "r²SCAN with spin–orbit coupling, in the projected form, by second variation, summed by tetrahedra, without the spins' canting", "program": "dft", "known_error": "On 20 ferromagnetic metals in our tests, given their measured structures and orders, it had the measured easy direction for 16 and the anisotropy constant within a factor of two for 10, but another order can reverse its sign. r²SCAN has no unique form for spins that can tilt. On 60 random magnets with small cells, in the DFT code but with smearing, older PAW data and coarser k-meshes, the spin–orbit part in its multicollinear form, which we trust less, differed from the projected form's by a median of 21%, and had the other sign for 6."}, "notes": ["The anisotropy is for 0 K, and includes the dipolar energy. We haven't tested the orbital moments against measurements."], "caution": "Some of these results are doubtful; see the notes after them.", "values": {"anisotropy_constant_MJ_per_m3": -0.086, "anisotropy_energy_meV_per_magnetic_atom": -0.012, "easy_plane_at_right_angles_to": "c", "direction_is_clear_of_the_k_point_error": true, "spin_magnetisation_T": 0.17, "orbital_moments_μB": {"spins along c": {"Hf": -0.007, "Ni": 0.014, "Ru": 0.01}, "spins along a": {"Hf": -0.006, "Ni": 0.005, "Ru": 0.018}}}, "structure": {"cell": {"a": 4.124, "c": 3.826}, "sites": [["Hf", "1a", 0, 0, 0], ["Ni", "1c", 0.5, 0.5, 0], ["Ru", "2e", 0, 0.5, 0.5], ["B", "1d", 0.5, 0.5, 0.5]], "relaxed_in": "r²SCAN", "starting_structure": "a calculated one from the Alexandria database"}, "ground_state": {"method": "r²SCAN", "program": "dft", "energy_above_hull_meV_per_atom": 35, "magnetic_order": "ferromagnetic"}, "notes_on_the_results": {"notes": ["Spin–orbit coupling is added to the collinear state by second variation. In r²SCAN the spin moments within atomic spheres are Hf −0.07, Ni 0.38, Ru 0.31 μB. The magnetic atoms are taken to be those of Ni and Ru.", "The spins lie in the plane at right angles to c. Along c they cost 0.0116 meV per magnetic atom more, so K = −0.086 MJ/m³, to within about 0.035 from the k-points and how they are summed.", "In meV per magnetic atom, the energy along a less that along c is made of −0.0154 from spin–orbit coupling in second variation with smearing, +0.0040 from removing the smearing and −0.0002 from the dipolar fields between the atoms (without a sample's shape). Half the change in each element's spin–orbit energy is Hf −0.0113, Ni +0.0272, Ru −0.0284, B +0.0000. That splits what two elements cause together equally between them, and would add up to the first part if second order were exact.", "Orbital moments are means over a site's atoms, projected on orthogonalised (Löwdin) atomic orbitals, in second variation, and positive where parallel to the atom's spin.", "The anisotropy field 2|K|/M would be 1.30 T, but no field, magnetic hardness or energy product is given as a value where μ₀M is under 0.2 T.", "The elements' parts nearly cancel, so second variation may be far off a self-consistent result.", "The dipolar part is summed over the spin density of the run without spin–orbit coupling. It leaves out each atom's field on itself, taking an atom to be all the points that lie nearest to it. With touching spheres as the atoms, it would be +0.0000 meV per magnetic atom, in place of −0.0002.", "In its projected form, r²SCAN sees the spin density only along the direction that is being tested, so a tilt of the spins away from that direction has no exchange field. Symmetry lets the spins cant when they lie along some of these directions. The projected form leaves out the energy of that canting, which can exceed the whole anisotropy, and reverse its sign.", "The finest k-mesh has 5,488 points. The directions' energies are summed on it by tetrahedra, which have no smearing but converge more slowly with the k-mesh. The density, the spin and orbital moments and the elements' shares have a Gaussian smearing of 0.1 eV. The PAW data and the cutoff, of 528 eV, are the defaults of the DFT code.", "The remaining notes are on the crystal's structure and ground state.", "DFT often gives a metal weak moments that the real one lacks, so this one's may not be real."]}, "run_times": {"this_property": ["r²SCAN single point (5 atoms, 686 k-points, spin-polarised): 22 s on 4 vCPUs (Intel Xeon).", "NumPy and SciPy, dipolar sum over the spin density: 4 s on 4 vCPUs (Intel Xeon).", "r²SCAN single point with force-theorem magnetic anisotropy, continued from the converged state (5 atoms, 686 k-points, 5,488-point k-mesh for the non-self-consistent bands, spin-polarised): 3.3 min on 4 vCPUs (Intel Xeon).", "Together these used 15 vCPU-minutes."]}}